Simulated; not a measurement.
{"film": "amorphous HfSiO₄", "guest": "Pd", "method": "Plane-wave PAW DFT in our DFT code, at Γ, in fixed periodic cells with one added atom of the guest. Many starts were proposed by a learned potential, and r²SCAN found every structure here, with a cutoff of 330 eV, coarse grids and a held total spin. Energies are single points at those structures, with a free spin and the program's search for lower electronic states, in r²SCAN, r²SCAN+rVV10 and PBEsol at 570 eV, and in HSE06 and DD-PBE0 at 510 eV. (The cutoffs are smooth, and the program's warnings quote their upper ends, 10% higher.) Another method may prefer another site, spin or path than r²SCAN's. DD-PBE0 is PBE0 with 1/ε∞ of exact exchange, here 0.33. A full shell with a wide gap was tested for a magnetic state only in r²SCAN. There is no spin–orbit coupling, and no thermal or zero-point term. A cell's highest filled and lowest empty Kohn–Sham levels are given where they lie at the guest, shifted for its images, which can put them outside the gap.", "cells": "The film is modelled by 6 periodic cells, with no surface, which were chosen from 8 for a low energy, a wide gap and few dangling bonds. First the learned potential PET-MAD-S 1.6 quenched them from the melt at a median rate of about 70 K/ps, with springs to keep hot anions from pairing. r²SCAN, in an earlier build of our DFT code, then aged each by keeping whichever of over 100 local disturbances lowered it, and r²SCAN+rVV10 relaxed it to zero stress. This record uses 3 of them.", "check_against_measurements": "We found no measured energy of solution or charge level to check these against. Ten ions' bonds in silica, two silicate glasses and As₂Se₃ were a mean of 3.7% from those in X-ray absorption, and mostly too long, which missed our mark of 3%. The measured ions have compensating charges nearby, which these lack, and six are in a glass of another composition.", "known_errors": "Cells scatter by a median 0.14 eV, and in 10 trials another seed's first search moved the stablest energy by a mean of 0.15 eV (each about 6% of a typical one), and at worst by 0.65 eV. In cells four times as large, 9 energies at charge +1 moved by a mean of 0.02 eV (about 1%), 16 at +2 by 0.10 eV (2%), and 10 at higher charges by 0.25 eV (5%), and at worst by 0.53 eV. About a tenth of charged sites have a potential that is centred away from the guest, and can be further off. VASP's r²SCAN, at the same structures, differed from 21 energies of solution by a mean of 0.04 eV (1.5%). A search twice as hard found a site over 0.1 eV lower for 16 of 81 charges, and ended that much higher for 3. Real films have rarer and deeper sites, and other defects, than a few small cells do, and their density may differ.", "film_alone": {"atoms_in_a_cell": {"Hf": 18, "O": 72, "Si": 18}, "density_g_per_cm3": 5.52, "r²SCAN_permittivity_at_Γ_as_a_median_of_three_cells": {"static": 8.7, "optical": 3.03}, "gap_at_Γ_eV": {"r²SCAN": 4.81, "r²SCAN+rVV10": 4.77, "PBEsol": 4.25, "HSE06": 5.96, "DD-PBE0": 7.52}}, "definitions": "An energy of solution is that of moving one atom from its own crystal (fcc Pd, relaxed in each semilocal method on a dense mesh), or from the vacuum, to the lowest site found in a cell. Any electrons go to or from the middle of that method's gap. A real contact sets another Fermi level, and each eV higher adds the charge × 1 eV, so a negative energy needn't mean that the metal dissolves. A charge is the whole cell's, and needn't be the guest's oxidation state. Its images are corrected by Kumagai and Oba's scheme. Charges from −1 to +2 were tried. A learned potential relaxed over 100 starts in a cell, in its voids and its bonds, and at each charge r²SCAN relaxed the lowest few and some others. In cell 1 r²SCAN also started from low sites found there for Hf, Mg and Mn. In cell 2 r²SCAN also started from low sites found there for Sb, Ru and Au. In cell 3 r²SCAN also started from low sites found there for Sb, Ta and Mg. The guest replaces no atom, so a slow reaction with the film could end lower. A charge has values only if r²SCAN leaves no loose electron, hole or spin in the film in at least half of the cells, though the film's own bonds may take up or give a pair of electrons. A level under 0 or over the gap lies in a band. Two of the film's atoms count as bonded up to 0.33 Å over their covalent radii's sum, unless both are Si, Ge, B or P and they share two or more N, O or C neighbours. A bond is listed as broken or made only if their distance also changes by over 0.5 Å, and a metal's contacts with metals, Si or Ge aren't listed.", "stablest_charge_at_mid-gap": {"r²SCAN": "0", "r²SCAN+rVV10": "0", "PBEsol": "0", "HSE06": "+1", "DD-PBE0": "+1"}, "its_mean_energy_of_solution_eV": {"from_its_crystal": {"r²SCAN": 1.59, "r²SCAN+rVV10": 1.49, "PBEsol": 1.7}, "from_the_free_atom": {"r²SCAN": -2.51, "r²SCAN+rVV10": -2.95, "PBEsol": -2.74, "HSE06": -1.98, "DD-PBE0": -2.16}}, "references'_moments_μB": {"an_atom_of_its_crystal": {"r²SCAN": 0.4, "r²SCAN+rVV10": 0.4, "PBEsol": 0.2}}, "mean_charge_levels_over_the_valence_edge_eV": {"r²SCAN": {"+2/+1": 1.23, "+1/0": 2.39, "0/−1": 3.78}, "r²SCAN+rVV10": {"+2/+1": 1.25, "+1/0": 2.34, "0/−1": 3.79}, "PBEsol": {"+2/+1": 1.18, "+1/0": 1.66, "0/−1": 3.59}, "HSE06": {"+2/+1": 1.85, "+1/0": 3.46, "0/−1": 4.58}, "DD-PBE0": {"+2/+1": 2.64, "+1/0": 4.51, "0/−1": 5.52}}, "methods_agree_on": {"the_stablest_charge": false, "the_sign_from_its_crystal": true, "the_sign_from_the_free_atom": true}, "by_charge": {"−1": {"mean_from_its_crystal_eV": {"r²SCAN": 2.96, "r²SCAN+rVV10": 2.89, "PBEsol": 3.17}, "mean_from_the_free_atom_eV": {"r²SCAN": -1.13, "r²SCAN+rVV10": -1.55, "PBEsol": -1.28, "HSE06": 0.1, "DD-PBE0": 0.34}, "r²SCAN_lowest_sites": {"cell 1": {"from_its_crystal_eV": 2.57, "charge_correction_in_that_eV": 0.09, "film's_bonds_changed": {"broken": {"Hf–O": 3, "Si–O": 2}, "made": {"Hf–O": 2, "Si–O": 1}}, "neighbours_Å": "Si 2.21, O 2.35, O 2.43", "guest's_Bader_charge_e": -0.22, "cell's_moment_μB": 1.0, "guest's_Hirshfeld_moment_μB": 0.61, "highest_filled_level": {"over_the_film's_valence_edge_eV": 3.29, "share_on_the_guest": 0.54}, "lowest_empty_level": {"over_the_film's_valence_edge_eV": 4.38, "share_on_the_guest": 0.57}, "atoms_within_3.6_Å_of_the_guest_xyz": "Si 0.60 1.93 0.89; O -0.64 -0.91 2.07; O -1.39 -1.99 -0.14; O 1.36 -0.40 -2.48; O -0.23 1.70 -2.44; Si -1.56 -2.31 1.54; O -0.73 2.77 1.60; O 0.96 3.16 -0.14; Si 0.24 0.42 -3.29; O 1.78 1.98 2.05; O -2.75 1.11 1.58; O -3.04 0.87 -1.31"}, "cell 2": {"from_its_crystal_eV": 3.29, "charge_correction_in_that_eV": 0.17, "film's_bonds_changed": {"broken": {"Hf–O": 1}, "made": {"Hf–O": 1}}, "neighbours_Å": "O 2.13, O 2.47, Hf 2.57, Hf 2.70", "guest's_Bader_charge_e": -0.3, "cell's_moment_μB": 1.0, "guest's_Hirshfeld_moment_μB": 0.4, "highest_filled_level": {"over_the_film's_valence_edge_eV": 3.15, "share_on_the_guest": 0.44}, "lowest_empty_level": {"over_the_film's_valence_edge_eV": 4.17, "share_on_the_guest": 0.43}, "atoms_within_3.6_Å_of_the_guest_xyz": "O -0.69 0.22 -2.00; O -1.96 -0.70 1.34; Hf 2.38 0.94 -0.25; O 2.19 -1.49 -0.42; Hf -0.40 2.56 0.77; O 1.61 2.60 0.56; O -0.93 1.66 2.47; Si -1.71 0.28 2.61; Hf -2.30 1.46 -1.68; O 2.17 0.83 -2.33; O -0.91 3.00 -1.13; O -2.63 2.08 0.32; O 1.24 -1.74 2.69; O -3.47 -0.01 -0.90"}, "cell 3": {"from_its_crystal_eV": 3.03, "charge_correction_in_that_eV": 0.14, "film's_bonds_changed": {"broken": {"Hf–O": 1, "Si–O": 1}, "made": {"Si–O": 1}}, "neighbours_Å": "O 2.46, O 2.47, Hf 2.77, Hf 2.91", "guest's_Bader_charge_e": -0.34, "cell's_moment_μB": 1.0, "guest's_Hirshfeld_moment_μB": 0.37, "highest_filled_level": {"over_the_film's_valence_edge_eV": 3.37, "share_on_the_guest": 0.44}, "lowest_empty_level": {"over_the_film's_valence_edge_eV": 4.19, "share_on_the_guest": 0.42}, "atoms_within_3.6_Å_of_the_guest_xyz": "O 2.13 0.48 -1.14; O -1.57 -1.53 -1.15; Hf -2.42 -1.16 0.69; Hf 1.01 2.07 -1.77; Hf -2.02 0.29 -2.17; O 0.73 -1.49 2.72; O -3.13 0.62 -0.27; Si 3.17 -0.58 -0.44; O -0.88 1.91 -2.58; O -0.39 -0.58 -3.25; O 2.71 -2.10 -0.38; O 0.18 3.40 -0.57; O -2.01 2.78 0.70; O -1.14 -2.93 1.59; O -1.90 -0.96 2.82; O 2.14 2.14 1.89"}}}, "0": {"mean_from_its_crystal_eV": {"r²SCAN": 1.59, "r²SCAN+rVV10": 1.49, "PBEsol": 1.7}, "mean_from_the_free_atom_eV": {"r²SCAN": -2.51, "r²SCAN+rVV10": -2.95, "PBEsol": -2.74, "HSE06": -1.5, "DD-PBE0": -1.41}, "r²SCAN_lowest_sites": {"cell 1": {"from_its_crystal_eV": 1.74, "film's_bonds_changed": "none", "neighbours_Å": "O 2.14, O 2.35, O 2.47, Hf 2.76", "guest's_Bader_charge_e": 0.05, "cell's_moment_μB": 0, "highest_filled_level": {"over_the_film's_valence_edge_eV": 1.72, "share_on_the_guest": 0.72}, "atoms_within_3.6_Å_of_the_guest_xyz": "O 0.82 0.70 -1.85; O -1.23 -0.83 1.82; O 0.21 1.22 2.14; Hf 2.08 1.06 1.47; Hf 0.25 -1.22 -2.53; O -1.80 -1.41 -1.82; Hf -2.43 -1.79 0.53; O 1.12 -2.62 1.16; Si -0.89 0.35 2.92; Si -0.20 1.81 -2.49; O 3.07 -0.48 0.20; O -1.68 1.18 -2.42; O 2.05 2.45 0.11; O -1.19 -3.29 0.00"}, "cell 2": {"from_its_crystal_eV": 1.46, "film's_bonds_changed": "none", "neighbours_Å": "O 2.09, O 2.10", "guest's_Bader_charge_e": 0.05, "cell's_moment_μB": 0, "highest_filled_level": {"over_the_film's_valence_edge_eV": 1.81, "share_on_the_guest": 0.73}, "atoms_within_3.6_Å_of_the_guest_xyz": "O 1.84 0.89 -0.44; O -1.68 -0.92 0.87; Hf -0.32 -1.46 2.24; O -0.65 -2.63 -1.33; O -1.08 0.53 -2.77; O -1.89 2.17 -0.95; Si 2.11 2.30 0.36; O 1.53 -0.50 2.76; O 2.73 -1.73 0.07; Si -3.19 -0.66 0.37; O 1.06 -2.73 1.56; Si -1.04 2.08 -2.37; Hf -1.60 -1.34 -2.59; O -3.14 -0.57 -1.25; Hf 3.05 -0.56 -1.52; O 0.50 2.56 -2.28; Hf 1.28 -3.24 -0.51; O 0.99 3.42 0.38"}, "cell 3": {"from_its_crystal_eV": 1.57, "film's_bonds_changed": {"broken": {"Hf–O": 1, "Si–O": 1}, "made": {"Si–O": 1}}, "neighbours_Å": "O 2.05, O 2.11", "guest's_Bader_charge_e": 0.03, "cell's_moment_μB": 0, "highest_filled_level": {"over_the_film's_valence_edge_eV": 1.51, "share_on_the_guest": 0.73}, "atoms_within_3.6_Å_of_the_guest_xyz": "O -1.74 -0.99 -0.44; O 1.84 0.95 -0.41; O -0.78 -0.21 -2.76; Hf 0.76 2.53 -1.27; Hf -2.36 0.69 -1.60; Si 2.94 -0.14 0.21; O 2.43 -1.66 0.22; Hf -0.80 -2.21 -1.94; Hf -2.72 -0.81 1.36; O -0.11 -3.16 -0.11; O 1.21 -2.09 -2.17; O -1.22 2.30 -1.99; O -3.23 1.03 0.42; O 0.49 -1.17 3.35"}}}, "+1": {"mean_from_its_crystal_eV": {"r²SCAN": 1.6, "r²SCAN+rVV10": 1.54, "PBEsol": 2.17}, "mean_from_the_free_atom_eV": {"r²SCAN": -2.5, "r²SCAN+rVV10": -2.9, "PBEsol": -2.28, "HSE06": -1.98, "DD-PBE0": -2.16}, "r²SCAN_lowest_sites": {"cell 1": {"from_its_crystal_eV": 1.63, "charge_correction_in_that_eV": 0.15, "film's_bonds_changed": {"broken": {"Hf–O": 1, "Si–O": 1}, "made": {"Hf–O": 1}}, "neighbours_Å": "O 2.20, O 2.24, O 2.29, O 2.33", "guest's_Bader_charge_e": 0.67, "cell's_moment_μB": 1.0, "guest's_Hirshfeld_moment_μB": 0.82, "highest_filled_level": {"over_the_film's_valence_edge_eV": 1.6, "share_on_the_guest": 0.89}, "lowest_empty_level": {"over_the_film's_valence_edge_eV": 3.53, "share_on_the_guest": 0.78}, "atoms_within_3.6_Å_of_the_guest_xyz": "O 2.18 -0.08 -0.28; O 0.63 -1.52 1.53; O -2.24 0.07 0.47; O 0.13 0.77 -2.19; O 0.60 1.89 2.29; Si 0.23 -0.64 -3.05; O 1.16 -1.77 -2.37; O -2.13 1.85 -1.47; Hf 2.59 -1.53 1.09; Si -3.10 0.81 -0.72; Si -0.52 -2.22 2.43; Si -1.00 1.88 -2.61; O -1.78 -1.23 2.68; O -1.30 -1.16 -3.07; Si -2.94 -0.44 1.92; Si 3.35 0.78 -1.02"}, "cell 2": {"from_its_crystal_eV": 1.63, "charge_correction_in_that_eV": 0.17, "film's_bonds_changed": {"broken": {"Hf–O": 1}}, "neighbours_Å": "O 2.24, O 2.31, O 2.33, O 2.36", "guest's_Bader_charge_e": 0.63, "cell's_moment_μB": 1.0, "guest's_Hirshfeld_moment_μB": 0.8, "highest_filled_level": {"over_the_film's_valence_edge_eV": 1.19, "share_on_the_guest": 0.89}, "lowest_empty_level": {"over_the_film's_valence_edge_eV": 3.25, "share_on_the_guest": 0.75}, "atoms_within_3.6_Å_of_the_guest_xyz": "O -1.32 1.59 -0.85; O -2.02 -0.83 0.73; O 1.48 -1.36 1.17; O 1.76 0.89 -1.29; O -0.19 0.36 -2.96; Si -1.46 1.28 -2.42; Hf -3.05 0.78 -0.07; Si 2.85 1.60 -0.32; O 3.10 0.69 1.01; O -1.43 -2.62 -1.53; Si 0.90 -2.82 1.63; Si 3.05 -0.87 1.37; O -2.60 0.11 -2.47"}, "cell 3": {"from_its_crystal_eV": 1.54, "charge_correction_in_that_eV": 0.16, "film's_bonds_changed": {"broken": {"Hf–O": 1}}, "neighbours_Å": "O 2.10, O 2.19, O 2.29", "guest's_Bader_charge_e": 0.65, "cell's_moment_μB": 1.0, "guest's_Hirshfeld_moment_μB": 0.82, "highest_filled_level": {"over_the_film's_valence_edge_eV": 1.16, "share_on_the_guest": 0.9}, "lowest_empty_level": {"over_the_film's_valence_edge_eV": 3.03, "share_on_the_guest": 0.77}, "atoms_within_3.6_Å_of_the_guest_xyz": "O -0.03 1.02 1.84; O 0.68 -0.36 -2.05; O -1.43 -1.62 0.77; O 2.60 0.59 -0.47; Si 2.27 -0.46 -1.68; Si 0.94 0.67 3.10; Hf -0.39 0.83 -3.29; Si -2.70 -1.32 1.74; O 2.64 -1.97 -1.24"}}}, "+2": {"mean_from_its_crystal_eV": {"r²SCAN": 2.77, "r²SCAN+rVV10": 2.68, "PBEsol": 3.11}, "mean_from_the_free_atom_eV": {"r²SCAN": -1.32, "r²SCAN+rVV10": -1.76, "PBEsol": -1.33, "HSE06": -0.85, "DD-PBE0": -1.04}, "r²SCAN_lowest_sites": {"cell 1": {"from_its_crystal_eV": 2.66, "charge_correction_in_that_eV": 0.63, "film's_bonds_changed": {"broken": {"Hf–O": 1, "Si–O": 1}, "made": {"Hf–O": 1}}, "neighbours_Å": "O 2.01, O 2.01, O 2.12, O 2.23", "guest's_Bader_charge_e": 1.02, "cell's_moment_μB": 0, "highest_filled_level": {"over_the_film's_valence_edge_eV": -0.45, "share_on_the_guest": 0.72}, "lowest_empty_level": {"over_the_film's_valence_edge_eV": 1.36, "share_on_the_guest": 0.61}, "atoms_within_3.6_Å_of_the_guest_xyz": "O 2.00 -0.06 -0.20; O 0.51 -1.20 1.53; O -0.04 0.78 -1.97; O -2.17 0.14 0.48; Si 0.12 -0.58 -2.98; O 1.04 -1.73 -2.31; O 0.52 2.02 2.39; Hf 2.60 -1.49 1.22; Si -0.57 -2.07 2.44; O -2.24 1.98 -1.39; Si -3.16 0.89 -0.67; Si -1.08 1.96 -2.49; Si 3.20 0.83 -0.94; O -1.41 -1.08 -3.03; O -1.88 -1.18 2.74; Si -2.96 -0.33 1.95"}, "cell 2": {"from_its_crystal_eV": 2.77, "charge_correction_in_that_eV": 0.72, "film's_bonds_changed": {"broken": {"Hf–O": 1}}, "neighbours_Å": "O 2.04, O 2.08, O 2.12, O 2.22", "guest's_Bader_charge_e": 0.97, "cell's_moment_μB": 0, "highest_filled_level": {"over_the_film's_valence_edge_eV": -0.43, "share_on_the_guest": 0.5}, "lowest_empty_level": {"over_the_film's_valence_edge_eV": 1.45, "share_on_the_guest": 0.59}, "atoms_within_3.6_Å_of_the_guest_xyz": "O -1.23 1.39 -0.83; O -1.79 -0.75 0.74; O 1.59 0.83 -1.14; O 1.39 -1.33 1.11; O -0.18 0.21 -2.97; Si -1.43 1.15 -2.44; Hf -3.11 0.74 -0.10; Si 2.76 1.59 -0.27; O 3.06 0.70 1.06; Si 0.87 -2.84 1.59; O -1.50 -2.64 -1.53; Si 3.00 -0.87 1.38"}, "cell 3": {"from_its_crystal_eV": 2.88, "charge_correction_in_that_eV": 0.73, "film's_bonds_changed": "none", "neighbours_Å": "O 2.17, O 2.19, O 2.22, O 2.25, O 2.56", "guest's_Bader_charge_e": 1.09, "cell's_moment_μB": 2.0, "guest's_Hirshfeld_moment_μB": 1.39, "highest_filled_level": {"over_the_film's_valence_edge_eV": -0.24, "share_on_the_guest": 0.44}, "lowest_empty_level": {"over_the_film's_valence_edge_eV": 1.24, "share_on_the_guest": 0.69}, "atoms_within_3.6_Å_of_the_guest_xyz": "O -1.67 -1.31 -0.44; O 0.77 -1.26 -1.61; O 1.14 1.83 0.53; O -0.37 1.35 -1.76; O 0.38 -1.83 1.75; O -2.86 0.74 0.76; Si -3.12 -0.64 -0.03; Hf 0.12 3.11 -0.73; Hf -0.81 -2.52 -1.89; O 3.09 0.21 1.30; Hf 0.26 0.31 -3.34; Si 2.74 1.75 0.91; O 2.21 0.61 -2.60; O 2.66 -2.29 0.57"}}}}, "doubts": ["Some of these results are doubtful; see the notes after them."], "notes_on_the_results": {"doubts": ["At charge −1 in cell 3, the film ends 0.25 eV lower in r²SCAN once the guest is taken out again, and that gain isn't counted.", "At charge 0 in cell 3, the film ends 0.25 eV lower in r²SCAN once the guest is taken out again, and that gain isn't counted."]}, "run_times": ["the guest's starting places, by geometry alone, 3 runs: 5 to 7 s each on 4 vCPUs (AMD EPYC 9755).", "relaxations with a learned potential, and not DFT, 24 runs (109 atoms): 3 to 13 s each on one shared H100.", "relaxations at each charge, in r²SCAN at the searches' cutoff, in our DFT code, 3 runs (109 atoms): 146 to 170 s each on one H100.", "relaxations at each charge, in r²SCAN at the searches' cutoff, in our DFT code, 13 runs (109 atoms): 272 to 1,548 s each on 4 vCPUs (AMD EPYC 9755).", "relaxations of the film with the guest taken out, in r²SCAN at the searches' cutoff, in our DFT code, 4 runs (108 atoms): 276 to 442 s each on 4 vCPUs (AMD EPYC 9755).", "single points in r²SCAN, with the search for lower states, in our DFT code, 3 runs (108 atoms): 225 to 250 s each on 8 vCPUs (AMD EPYC 9755).", "single points in r²SCAN, then r²SCAN+rVV10, then PBEsol, with the search for lower states, in our DFT code, 15 runs (108 to 109 atoms): 161 to 570 s each on 8 vCPUs (AMD EPYC, AMD EPYC 9755).", "single points in HSE06, then DD-PBE0, with the search for lower states, in our DFT code, 3 runs (108 atoms): 18 to 23 s each on one H200.", "single points in HSE06, then DD-PBE0, with the search for lower states, in our DFT code, 12 runs (109 atoms): 29 to 66 s each on one H100.", "the free atom in r²SCAN, in our DFT code (1 atoms): 465 s on 8 vCPUs (AMD EPYC).", "the free atom in r²SCAN+rVV10, in our DFT code (1 atoms): 400 s on 8 vCPUs (AMD EPYC).", "the free atom in PBEsol, in our DFT code (1 atoms): 123 s on 8 vCPUs (AMD EPYC).", "the free atom in HSE06, in our DFT code (1 atoms): 120 s on 8 vCPUs (AMD EPYC).", "the free atom in DD-PBE0, in our DFT code (1 atoms): 110 s on 8 vCPUs (AMD EPYC 9755).", "the guest's own crystal, relaxed in r²SCAN, in our DFT code (1 atoms): 10 s on 8 vCPUs (AMD EPYC).", "the guest's own crystal, relaxed in r²SCAN+rVV10, in our DFT code (1 atoms): 13 s on 8 vCPUs (AMD EPYC).", "the guest's own crystal, relaxed in PBEsol, in our DFT code (1 atoms): 11 s on 8 vCPUs (AMD EPYC)."]}